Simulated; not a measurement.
{"formula": "SrNi2Ge2", "space_group": "I4/mmm", "property": "surface energy and work function", "of": {"face": "(0 0 1)", "termination": "half a plane of Sr, with Ge at 1.48 Å beneath it as cut"}, "method": {"name": "r²SCAN on a slab", "program": "dft", "known_error": "In our r²SCAN tests, work functions were 0.2 eV too low on average and up to 0.7 (37 faces of 16 crystals), and five elements' mean surface energies within 21% of measurement; compounds' are untested."}, "notes": ["The slab has no spin, so any moment that Ni would take up at the face is left out.", "The surface stress is rough: in our test on one face of a metal, it went from 0.8 to 1.9 N/m with the mesh and the thickness.", "The cut leaves half of one plane on each side, and a face that ends in a whole plane can have very different values.", "The cut breaks 23.2 Sr–Ge (3.29 Å) and 23.2 Sr–Ni (3.32 Å) bonds per nm², for the two new faces together.", "The slab is bare and stoichiometric. A learned potential (PET-OMat) chose its cut and starting positions, from which r²SCAN relaxed it. A reconstruction may have been missed, and no other thickness was tried."], "structure": {"cell": {"a": 4.15, "c": 10.359}, "sites": [["Sr", "2a", 0, 0, 0], ["Ni", "4d", 0, 0.5, 0.25], ["Ge", "4e", 0, 0, 0.357]], "relaxed_in": "r²SCAN", "starting_structure": "a calculated one from the Materials Project", "slab": {"atoms": 30, "thickness_A": 15.5, "surface_cell": {"a": 5.87, "b": 5.87, "gamma": 90.0}}}, "values": {"surface_energy_J_per_m2": 1.04, "work_function_eV": 1.48, "tensile_surface_stress_averaged_over_directions_N_per_m": 0.6, "outer_atoms_move_out_from_slab_middle_A": {"Sr": -0.25}}, "ground_state": {"method": "r²SCAN", "program": "dft", "energy_above_hull_meV_per_atom": 0, "magnetic_order": "none"}, "notes_on_the_results": {"notes": ["Another cut of this face gives 1.08 J/m², as the mean of its two sides."]}, "run_times": {"this_property": ["The learned potential PET-OMat, first guess at the structure, which DFT may not use (5 atoms): 8 s on 4 vCPUs (Intel Xeon).", "The learned potential PET-OMat, screening and relaxations of candidate slabs, 3 runs (at most 112 atoms): from 41 s (1 face) to 3.5 min (12 faces) on 16 vCPUs (AMD EPYC), summing to 5.0 min.", "r²SCAN relaxation in a fixed cell (30 atoms, 45 k-points, cell with vacuum, 6 steps): 5 s on one H100 GPU.", "r²SCAN relaxation in a fixed cell (15 atoms, 81 k-points, cell with vacuum, 4 steps): 52 s on 4 vCPUs (Intel Xeon Platinum 8259CL).", "r²SCAN relaxation in a fixed cell, 3 runs (cell with vacuum): from 37 s (20 atoms, 81 k-points, 6 steps) to 88 s (40 atoms, 35 k-points, 5 steps) on 16 vCPUs (AMD EPYC), summing to 2.9 min.", "r²SCAN single point, 5 runs: from 35 s (5 atoms, 2,548 k-points) to 4.3 min (30 atoms, 98 k-points, cell with vacuum) on 4 vCPUs, summing to 7.9 min.", "r²SCAN single point, 5 runs: from 30 s (10 atoms, 1,300 k-points) to 1.7 min (40 atoms, 70 k-points, cell with vacuum) on 16 vCPUs (AMD EPYC), summing to 4.4 min.", "Together these used 3.9 vCPU-hours and 5 s of an H100.", "These runs were for 5 cuts of its faces together."]}}